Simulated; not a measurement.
{"guest": "Ti", "face": "Mo₃Si(110)", "about": "Ti in place of Si, from the face inwards. That bears on whether it gathers at the face of a growing film of Mo3Si, or is buried in it. The face was cut from the crystal with a = 4.89 Å, with Si outermost.", "method": "Plane-wave PAW DFT in VASP 6.6.1, with its usual datasets at 450 eV. rev-vdW-DF2 made the structures, from the proposals of the learned potential PET-MAD. RPBE, BEEF-vdW and r²SCAN+rVV10 are single points on those, with all lengths scaled to each one's own lattice. The face is an ideal one, in a small cell with no other defect, and energies are electronic unless they say otherwise. The slab is Mo36Si16, 10.1 Å thick with its lowest 16 atoms held, in a cell of 0.68 nm² by 23.9 Å. Its k-mesh is 3×3 for structures and 4×4 shifted for energies, which are extrapolated from a Gaussian smearing of 0.2 eV, and have a dipole correction. The slab's runs have no spin, and each state was tested for a magnet from one start in rev-vdW-DF2. Against rev-vdW-DF2's, lengths are +0.8% in RPBE, +0.4% in BEEF-vdW, -0.2% in r²SCAN+rVV10. The guest is counted from solid Ti, and the atom that it replaces from solid Si, which needn't be in equilibrium with this compound.", "search": "One Si atom was replaced in each of 2 of its planes. At each site, PET-MAD relaxed 32 starts up to 1.5 Å off the site, and DFT the lowest one or two that stayed within 2.4 Å of it and left the other atoms on theirs. Any structure in which whole planes of the film had slid was set aside, even if lower, since these values are for the unfaulted film. The guest may be lower between the atoms, on top of the face, or where a neighbour has filled the site, none of which is sought here, and nor is any barrier.", "known_errors": ["Our check against measurements, mostly quoted ones, had only lone atoms in pure metals, with no halogen and only two on a lattice site. It added the interstitials' zero-point energies. For the deepest H's energy against the enthalpy of solution in the bulk, in 14 cases (H), rev-vdW-DF2 was off by a mean 0.11 eV (24% of their mean size), and by 21% in the changes between them, which met our mark. The first figure is 42% in RPBE, 52% in BEEF-vdW and 23% in r²SCAN+rVV10. For the face's state against the deepest, beside the enthalpy of segregation, in 15 cases (C, S, Si and H), rev-vdW-DF2 was off by a mean 0.29 eV (23% of their mean size), and by 56% in the changes between them, which missed our mark. The first figure is 25% in RPBE, 25% in BEEF-vdW and 30% in r²SCAN+rVV10. Those on a lattice site were off by 0.70 eV (50%) and 0.75 eV (79%), against measurements that we had marked beforehand as weak.", "In random samples, the differences between a case's states and tops moved by a mean 0.01 eV (1% of their mean size) and at most 0.10 eV, in 174 cases, with two more k-points each way in rev-vdW-DF2. Lone atoms' formation energies then moved by a mean 0.01 eV (1% of their mean size) and at most 0.14 eV, in 171 cases. The Bader charges' grid wasn't tested.", "Our DFT code, a second code with its own datasets, differed on the energies between states and tops by a mean 0.02 eV (1% of their mean size) and at most 0.14 eV, in 122 cases, and in r²SCAN+rVV10 by a mean 0.02 eV (1% of their mean size) and at most 0.15 eV, in 122 cases. It didn't repeat the formation energies.", "On lattice sites, a larger slab moved those differences in rev-vdW-DF2 by a mean 0.11 eV (13% of their mean size) and at most 0.53 eV, in 18 cases, and the formation energies by a mean 0.09 eV (5% of their mean size) and at most 0.59 eV, in 20 cases.", "Between the atoms, a larger slab moved those differences in rev-vdW-DF2 by a mean 0.08 eV (4% of their mean size) and at most 0.37 eV, in 9 cases, and the formation energies by a mean 0.05 eV (4% of their mean size) and at most 0.20 eV, in 9 cases.", "With three times the starts, on the same potential, 1 of 119 states and 1 of 15 tops were new or over 0.05 eV lower."], "sites": [{"site_under_the_outermost_atoms_Å": 0.0, "the_guest_lies": "in the site", "formation_energy_eV": {"rev-vdW-DF2": 1.5, "RPBE": 1.53, "BEEF-vdW": 1.5, "r²SCAN+rVV10": 1.7, "range": "0.20 eV, 13% of their mean size", "signs": "agree"}, "energy_over_that_at_3.2_Å_eV": {"rev-vdW-DF2": 0.5, "RPBE": 0.49, "BEEF-vdW": 0.43, "r²SCAN+rVV10": 0.56, "range": "0.13 eV, 26% of their mean size", "signs": "agree"}, "in_rev-vdW-DF2": {"move_off_the_site_Å": 0.23, "height_over_the_clean_face's_outermost_atoms_Å": 0.23, "nearest_neighbours_Å": {"Mo": [2.66, 2.68, 2.68, 2.76, 2.84, 2.84]}, "bader_charge_e": 0.78, "largest_move_of_a_film_atom_Å": 0.09, "it_and_its_neighbours_Å": "Ti 0.00 0.00 0.23; Mo 0.70 -0.50 -2.29; Mo 1.98 1.61 -0.60; Mo -0.86 -2.40 -0.60; Mo 2.16 -1.53 -0.57; Mo -0.78 2.05 -1.57; Mo -2.20 0.05 -1.57"}}, {"site_under_the_outermost_atoms_Å": 3.2, "the_guest_lies": "in the site", "formation_energy_eV": {"rev-vdW-DF2": 0.99, "RPBE": 1.05, "BEEF-vdW": 1.07, "r²SCAN+rVV10": 1.13, "range": "0.14 eV, 13% of their mean size", "signs": "agree"}, "in_rev-vdW-DF2": {"move_off_the_site_Å": 0.06, "height_over_the_clean_face's_outermost_atoms_Å": -3.18, "nearest_neighbours_Å": {"Mo": [2.67, 2.72, 2.72, 2.76, 2.77, 2.77, 2.79, 2.79, 2.8, 2.8, 2.8, 2.83]}, "bader_charge_e": 1.06, "largest_move_of_a_film_atom_Å": 0.1, "it_and_its_neighbours_Å": "Ti 0.00 0.00 -3.18; Mo -2.07 1.46 -2.33; Mo 2.12 0.00 -1.47; Mo 0.71 -2.00 -1.47; Mo 2.13 -1.50 -4.09; Mo 2.12 1.54 -4.08; Mo -0.74 -2.51 -4.08; Mo 0.63 2.60 -2.36; Mo -2.24 -1.46 -2.36; Mo 0.73 -0.52 -5.83; Mo -0.73 2.01 -4.99; Mo -2.14 0.02 -4.99; Mo -0.69 0.49 -0.48"}}], "run_times": ["rev-vdW-DF2 single points on a crystal at several volumes in VASP, 3 runs (2 to 8 atoms): 395 to 710 s each on 16 vCPUs (AMD EPYC).", "RPBE single points on a crystal at several volumes in VASP, 3 runs (2 to 8 atoms): 23 to 120 s each on 16 vCPUs (AMD EPYC).", "BEEF-vdW single points on a crystal at several volumes in VASP, 3 runs (2 to 8 atoms): 395 to 542 s each on 16 vCPUs (AMD EPYC, Intel Xeon).", "r²SCAN+rVV10 single points on a crystal at several volumes in VASP, 3 runs (2 to 8 atoms): 160 to 455 s each on 16 vCPUs (AMD EPYC).", "a search with the learned potential PET-MAD, 3 runs (52 atoms): 32 to 41 s each on 16 vCPUs (AMD EPYC).", "rev-vdW-DF2 relaxation of a slab in VASP, with the learned potential PET-MAD choosing the steps, 4 runs (52 atoms): 652 to 1,158 s each on 16 vCPUs (AMD EPYC).", "rev-vdW-DF2 single point on a slab in VASP, with Bader's charges by critic2, 3 runs (52 atoms): 709 to 847 s each on 16 vCPUs (AMD EPYC).", "RPBE, BEEF-vdW and r²SCAN+rVV10 single points on a slab in VASP, 3 runs (52 atoms): 2,349 to 7,724 s each on 16 vCPUs (AMD EPYC, Intel Xeon).", "rev-vdW-DF2 test for spin in VASP, 3 runs (52 atoms): 826 to 10,604 s each on 16 vCPUs (AMD EPYC)."]}